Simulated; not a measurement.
{"material": "amorphous Si₈₁Ba₁₉ oxide", "family": "silicate glasses and oxynitrides", "design": {"base": "Si", "second": "Ba", "second_percent": 19, "third": null, "third_percent": 0, "fourth": null, "fourth_percent": 0, "nitrogen": 0}, "nominal_atomic_percent": {"Ba": 6.76, "O": 64.41, "Si": 28.83}, "method": "One cell of this glass, which learned potentials quenched from the melt and DFT then relaxed. One cell's values scatter about the glass's. Springs kept the hot anions from pairing. So fast a quench leaves more disorder than a real glass has, and the composition may really crystallise or unmix. VASP then calculated the cells in r²SCAN+rVV10 at one k-point, without spin. A cell counts as relaxed if no force is over 0.15 eV/Å. A learned potential proposes how the ions follow a strain or a field, and directions in which it slides are pinned. That can leave one cell's modulus a fifth too high. The moduli are Voigt's averages, an upper bound. Neighbours are counted within 1.32 times the cation's usual distance to its three nearest anions, and their means are over the cations. The mean bond length averages each kind of bond's median. The formation energy is from the elements' crystals and molecules, whose runs had their own cutoff and k-meshes, with no correction. The electrons' responses are plain r²SCAN's. The spectrum is of independent electrons on a finer mesh, with the empty bands raised by HSE06's shift. Tauc's line is fitted where α is 30,000 to 200,000 per cm, and no gap is given where it ends well below the cells' lowest transitions. The index is at 633 nm, from ε∞ in a finite field, with that spectrum's dispersion.", "check_against_measurements": {"summary": "Against measurements on dense films and bulk glasses of oxides and oxynitrides, this method's mean error, and its root-mean-square error in a change, were: density 1% low and 5% (45 cases); Young's modulus 18% low and 21% (29 cases); index 1% high and 3% (34 cases); dielectric constant κ 3% low and 37% (76 cases); Tauc gap 13% low and 23% (31 cases, and 1 with no value). Over amorphous materials of all sorts, they were 1% high and 2% for 50 bond lengths, and 1% high and 13% for 53 coordination numbers. No formation energy or thermal conductivity was compared.", "properties": {"density": {"bar": "met", "least_change_taken_as_resolved": "12%"}, "Young's modulus": {"bar": "missed, with an error in a change of 21% (23% among films), against a bar of 11% and 64% for predicting no change", "least_change_taken_as_resolved": "26%"}, "refractive index": {"bar": "missed, with an error in a change of 4.1% among films, against a bar of 3.5% and 19% for predicting no change", "least_change_taken_as_resolved": "7%"}, "dielectric constant κ": {"bar": "missed, with an error in a change of 37% (45% among films), against a bar of 15% and 90% for predicting no change", "least_change_taken_as_resolved": "57%"}, "Tauc gap": {"bar": "missed, with an error in a change of 23%, against a bar of 9% and 39% for predicting no change", "least_change_taken_as_resolved": "26%"}, "mean bond length": {"bar": "missed, with an error in a change of 2.7% among films, against a bar of 2% and 22% for predicting no change", "least_change_taken_as_resolved": "4%"}, "mean coordination number": {"bar": "missed, with an error in a change of 13% (15% among films), against a bar of 10% and 69% for predicting no change", "least_change_taken_as_resolved": "17%"}}}, "atoms_in_the_cell": {"Ba": 7, "O": 65, "Si": 29}, "density_g_per_cm3": 3.058, "youngs_modulus_gpa": 65.552, "mean_coordination": 4.639, "mean_bond_length_angstrom": 2.0, "formation_energy_ev_per_atom": -3.048, "static_dielectric_constant": 5.963, "refractive_index": 1.558, "tauc_gap_ev": 6.56, "bulk_modulus_gpa": 33.228, "shear_modulus_gpa": 27.985, "electronic_dielectric_constant": 2.393, "hse06_gap_between_levels_at_gamma_ev": 5.538, "failures": [], "structure_from_the_learned_potential": {"cubic_cell_side_angstrom": 11.584, "positions_angstrom": {"Ba": [[1.114, 6.246, 2.421], [5.55, 9.983, 7.361], [6.12, 5.191, 6.604], [3.846, 3.99, 11.29], [6.969, 7.007, 10.213], [9.284, 10.932, 6.466], [9.942, 9.976, 2.505]], "O": [[2.242, 1.566, 9.192], [5.613, 10.177, 1.832], [1.347, 3.716, 3.775], [5.039, 9.513, 5.059], [2.032, 10.652, 8.344], [9.753, 4.678, 10.161], [6.568, 10.879, 10.157], [7.697, 3.526, 2.81], [1.164, 7.896, 0.051], [8.855, 7.417, 2.968], [11.561, 1.576, 7.792], [10.111, 2.589, 2.89], [6.467, 1.062, 2.74], [2.186, 8.357, 5.64], [8.992, 3.173, 0.584], [8.365, 9.474, 4.462], [0.928, 8.256, 8.29], [3.599, 8.944, 0.458], [3.103, 7.573, 9.859], [1.7, 1.289, 2.807], [0.34, 8.74, 3.764], [4.03, 11.412, 9.867], [3.09, 6.296, 0.658], [5.157, 7.646, 8.195], [8.116, 8.944, 7.468], [3.675, 3.046, 2.772], [10.558, 7.71, 9.97], [8.012, 6.037, 0.706], [7.747, 11.363, 0.879], [9.148, 11.215, 10.233], [5.32, 0.769, 0.415], [5.794, 2.841, 4.463], [8.318, 7.025, 5.567], [10.487, 2.457, 5.522], [0.29, 9.919, 6.317], [4.485, 5.357, 9.313], [8.242, 1.69, 4.573], [1.945, 5.75, 5.147], [8.512, 2.31, 9.67], [10.441, 3.925, 7.699], [0.248, 5.776, 8.894], [2.979, 6.433, 7.405], [4.022, 0.523, 7.33], [6.434, 7.55, 3.874], [6.854, 3.083, 7.619], [11.572, 0.696, 10.321], [4.284, 6.9, 5.121], [11.018, 10.348, 8.675], [3.815, 0.979, 4.302], [7.93, 6.287, 8.014], [3.169, 10.794, 2.303], [1.879, 10.803, 4.557], [10.369, 0.21, 4.17], [9.904, 5.127, 2.227], [4.057, 8.305, 2.914], [10.447, 7.432, 1.019], [1.12, 3.545, 6.433], [11.085, 9.853, 11.375], [1.663, 3.576, 1.16], [7.075, 4.074, 10.292], [8.163, 8.994, 11.356], [5.787, 1.831, 9.709], [0.386, 3.29, 9.75], [10.256, 7.36, 7.343], [3.489, 3.52, 5.335]], "Si": [[6.273, 0.037, 1.522], [8.602, 7.444, 7.156], [7.065, 2.27, 3.63], [0.649, 1.759, 9.291], [1.98, 4.121, 5.215], [11.184, 8.203, 11.359], [9.177, 3.664, 2.108], [11.269, 7.26, 8.572], [9.874, 1.695, 4.229], [3.113, 0.305, 8.562], [2.645, 0.147, 3.511], [2.846, 6.92, 5.887], [0.766, 9.806, 7.873], [4.102, 9.545, 1.874], [2.8, 7.636, 11.434], [6.994, 2.788, 9.132], [7.971, 7.945, 4.258], [8.627, 3.621, 10.673], [4.217, 2.541, 4.238], [7.922, 10.499, 11.041], [5.416, 0.426, 10.407], [11.287, 2.871, 6.821], [9.15, 6.519, 1.646], [4.982, 8.168, 4.276], [1.132, 9.414, 4.953], [10.98, 4.433, 9.142], [3.95, 6.745, 8.722], [2.02, 2.866, 2.502], [10.714, 10.916, 10.172]]}}, "structure_relaxed_by_dft": {"cubic_cell_side_angstrom": 11.52, "positions_angstrom": {"Ba": [[1.207, 6.132, 2.364], [5.571, 10.1, 7.169], [6.011, 5.017, 6.557], [3.717, 3.939, 10.966], [6.924, 7.084, 9.956], [9.243, 10.737, 6.4], [9.826, 9.937, 2.41]], "O": [[2.285, 1.638, 9.155], [5.629, 10.044, 1.9], [1.281, 3.59, 3.757], [4.878, 9.399, 4.993], [2.071, 10.674, 8.198], [9.812, 4.879, 10.249], [6.615, 10.93, 10.026], [7.658, 3.525, 3.002], [1.216, 7.828, 0.041], [8.56, 7.394, 2.684], [11.471, 1.541, 7.895], [10.089, 2.592, 3.06], [6.364, 1.083, 2.704], [2.079, 8.254, 5.503], [8.958, 3.26, 0.767], [8.241, 9.383, 4.347], [0.976, 8.241, 8.2], [3.671, 8.872, 0.38], [3.088, 7.537, 9.74], [1.7, 1.232, 2.666], [0.169, 8.664, 3.72], [4.106, 11.415, 9.654], [3.148, 6.215, 0.571], [5.089, 7.784, 8.034], [8.063, 8.767, 7.355], [3.647, 3.017, 2.813], [10.561, 7.679, 9.864], [8.247, 5.726, 0.449], [7.689, 11.315, 0.879], [9.177, 11.25, 10.227], [5.197, 0.615, 0.427], [5.722, 2.729, 4.56], [8.417, 6.924, 5.378], [10.252, 2.286, 5.694], [0.263, 9.873, 6.267], [4.576, 5.42, 9.091], [8.15, 1.496, 4.554], [1.819, 5.641, 5.128], [8.516, 2.682, 9.923], [10.319, 3.886, 7.79], [0.333, 5.727, 8.813], [2.913, 6.422, 7.331], [3.994, 0.707, 7.161], [6.334, 7.406, 3.914], [6.846, 3.091, 7.76], [0.134, 0.67, 10.394], [4.158, 6.756, 5.026], [11.016, 10.318, 8.664], [3.753, 0.894, 4.256], [7.899, 6.138, 7.839], [3.15, 10.661, 2.236], [1.788, 10.698, 4.442], [10.356, 0.134, 4.167], [9.845, 5.145, 2.405], [4.0, 8.156, 2.836], [10.433, 7.34, 0.977], [0.987, 3.457, 6.415], [11.061, 9.774, 11.335], [1.673, 3.608, 1.153], [6.939, 4.336, 10.362], [8.145, 8.984, 11.234], [5.805, 1.996, 9.891], [0.409, 3.305, 9.808], [10.255, 7.257, 7.247], [3.385, 3.429, 5.369]], "Si": [[6.21, 11.515, 1.535], [8.605, 7.289, 6.994], [6.988, 2.203, 3.685], [0.685, 1.779, 9.347], [1.868, 4.012, 5.21], [11.178, 8.132, 11.269], [9.146, 3.657, 2.298], [11.28, 7.203, 8.474], [9.799, 1.592, 4.304], [3.132, 0.412, 8.416], [2.6, 0.088, 3.419], [2.733, 6.831, 5.803], [0.798, 9.796, 7.808], [4.109, 9.429, 1.837], [2.846, 7.571, 11.32], [7.033, 2.979, 9.307], [7.884, 7.845, 4.135], [8.522, 4.105, 10.948], [4.142, 2.46, 4.279], [7.918, 10.508, 10.956], [5.426, 0.495, 10.34], [11.117, 2.801, 6.913], [9.169, 6.414, 1.56], [4.872, 8.033, 4.237], [1.024, 9.336, 4.869], [10.926, 4.443, 9.19], [3.947, 6.8, 8.564], [2.013, 2.823, 2.465], [10.731, 10.883, 10.164]]}}, "run_times": ["melt and quench on the learned potential PET-MAD-S 1.6 (with VASP's single points, to correct its pressure), 6 runs (99 to 101 atoms): 5,022 to 6,612 s each on 4 vCPUs (AMD EPYC).", "r²SCAN+rVV10 relaxation in VASP, 6 runs (99 to 101 atoms): 359 to 1,513 s each on 16 vCPUs (AMD EPYC, Intel Xeon).", "r²SCAN response to a field in VASP, 4 runs (99 to 101 atoms): 943 to 3,124 s each on 16 vCPUs (AMD EPYC, Intel Xeon).", "r²SCAN+rVV10 force constants in VASP, 4 runs (99 to 101 atoms): 299 to 1,039 s each on 16 vCPUs (AMD EPYC, Intel Xeon).", "r²SCAN+rVV10 elastic constants in VASP, 6 runs (99 to 101 atoms): 711 to 1,891 s each on 16 vCPUs (AMD EPYC, Intel Xeon).", "HSE06 levels in VASP, 4 runs (99 to 101 atoms): 129 to 239 s each on 16 vCPUs (AMD EPYC, Intel Xeon).", "r²SCAN optical spectrum in VASP, 4 runs (99 to 101 atoms): 282 to 1,017 s each on 16 vCPUs (AMD EPYC).", "r²SCAN response to a field in VASP (again, by damped steps, as the Born charges had missed their sum rule), 2 runs (99 to 101 atoms): 959 to 4,620 s each on 16 vCPUs (AMD EPYC)."]}